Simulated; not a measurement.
{"formula": "MgSiO3", "space_group": "Pbcn", "property": "Bader charges", "method": {"name": "r²SCAN, with Bader's analysis of the density", "program": "our DFT code", "known_error": "In our tests on over 100 crystals, our DFT code's and VASP's mean charges of an element differed by 0.01 e in the median, and by about 0.3 e at most, in perchlorates, where our DFT code's match a calculation with all the electrons."}, "notes": ["A Bader charge is not an oxidation state: in a salt it's usually smaller, and in an alloy it also counts how the atoms share the space.", "Our own script averages the atoms' charges, and gives any maximum of the density on a bond between two like atoms of a non-metal or metalloid to those atoms.", "The remaining notes are on the crystal's structure and ground state.", "A real form can lie above another if it is made at high pressure or temperature. DFT can also misrank two forms, as r²SCAN puts rutile above anatase, and hcp Co above bcc.", "The gap in r²SCAN is typically 20 to 30% too narrow, by our tests."], "values": {"mean_charges_e": {"Mg": 1.77, "Si": 3.33, "O": -1.7}, "mean_basin_volumes_Å3": {"Mg": 4.8, "Si": 2.8, "O": 15.4}}, "structure": {"cell": {"a": 9.263, "b": 8.726, "c": 5.317}, "sites": [["Mg", "4c", 0, 0.0962, 0.25], ["Mg", "4c", 0, 0.7371, 0.25], ["Si", "8d", 0.2078, 0.4088, 0.0663], ["O", "8d", 0.1181, 0.0939, 0.5783], ["O", "8d", 0.1231, 0.2502, 0.0696], ["O", "8d", 0.1504, 0.4753, 0.7901]], "relaxed_in": "r²SCAN", "starting_structure": "a measured one from the Crystallography Open Database"}, "ground_state": {"method": "r²SCAN", "program": "our DFT code", "energy_above_hull_meV_per_atom": 6, "magnetic_order": "none"}, "notes_on_the_results": {"notes": ["The remaining notes are on the crystal's structure and ground state.", "The crystal lies 6 meV per atom above another structure of this formula, a measured one (COD 1548551) in space group P2_1/c."]}, "run_times": {"this_property": ["Our DFT code, r²SCAN single point with Bader charges (40 atoms, 90 k-points): 15 s on 16 vCPUs (AMD EPYC)."]}}